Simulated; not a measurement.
{"material": "RuAl(110) on HfO₂(100) (polar orthorhombic hafnia structure)", "family": "metal films on oxides and halides", "design": {"metal": "RuAl(110)", "substrate": "o-HfO2(100)"}, "interface": "RuAl(110) on HfO₂(100) (polar orthorhombic hafnia structure)", "metal_structure": "caesium chloride", "model": "A clean film on a clean face, at 0 K. It is strained to a common cell with at least six of its atoms to a layer, and never to a smaller one or a multiple of that, even where the two lattices match, so it usually meets the face at many different sites. The work of adhesion is the work to part them, or twice the metal's surface energy if that is less. The contact angle follows from it by the Young–Dupré equation.", "method": "r²SCAN+rVV10 with PAW at 450 eV, in the DFT code. The learned potential PET-MAD searched for the face's reconstruction and the film's placing, and DFT relaxed the lowest that it found, with the ceramic's lower half held and the film's outer layers rigid. There is no dipole correction. Each material's crystal and surface energy, and an insulator's band edges, were calculated once beforehand, and aren't among this design's timed runs.", "check_against_measurements": {"summary": "The work of adhesion was compared with published wetting, mostly read at second hand (Harding 1970, Ogino 1973, Li 1992, Gladkikh 2015, and others). Nearly all is of liquid drops, whose works were divided by 0.78, the median ratio of the liquids' measured tensions to the calculated surface energies. On 46 pairs, changes were 0.73 J/m² off, against 0.84 for predicting none, but changes of substrate alone were no better than predicting none, and Fe, Co and Ni on silica came out about 1 J/m² too low. So the least change is supported only for a change of metal. A single contact angle, fitted to all pairs, does better, at 0.60. Pairs that reacted in the laboratory were left out, though some are allowed here, such as Ti on MgO. The angle was not scored, and the height and the barrier are unchecked. Three pairs that were found later, on Y₂O₃ and BaTiO₃, were missed by 0.4 to 0.6 J/m², and leave those figures nearly as they are. Only 16 of the listed crystals were compared, so the rest are unchecked, as are films of Sb, Bi and compounds.", "properties": {"work of adhesion": {"bar": "missed, with an error in a change of 0.73 J/m² where at most 0.45 was allowed, and 73% of signs right where 80% were needed", "least_change_taken_as_resolved": "0.8 J/m²"}}, "failed": {"a work of adhesion's change between two substrates": "an error in a change of 0.68 J/m², against a bar of 0.45 and 0.60 for predicting no change"}}, "warnings": ["The film is perfectly ordered, and none of its elements is let gather at a face. Its contact angle is only formal."], "work_of_adhesion_J_per_m2": 1.7, "work_to_part_J_per_m2": 1.7, "work_to_part_before_sides_relax_J_per_m2": 2.32, "work_to_part_by_PET_MAD_J_per_m2": 1.36, "given_back_as_sides_relax_J_per_m2": {"film": 0.2, "ceramic": 0.41}, "contact_angle_degrees": 112, "metal_surface_energy_J_per_m2": 2.7, "ceramic_surface_energy_mean_of_both_faces_J_per_m2": 1.98, "first_layer_above_highest_ceramic_atom_angstrom": 1.61, "first_layer_to_nearest_ceramic_atom": {"Al–O": {"least_angstrom": 1.87, "mean_angstrom": 2.45, "film_atoms": 6, "film_atoms_near_the_least": 3, "near_means_within_angstrom": 0.35}, "Al–Hf": {"least_angstrom": 2.98, "mean_angstrom": 3.21, "film_atoms": 6, "film_atoms_near_the_least": 4, "near_means_within_angstrom": 0.35}, "Ru–O": {"least_angstrom": 2.02, "mean_angstrom": 2.3, "film_atoms": 6, "film_atoms_near_the_least": 5, "near_means_within_angstrom": 0.35}, "Ru–Hf": {"least_angstrom": 2.84, "mean_angstrom": 3.05, "film_atoms": 6, "film_atoms_near_the_least": 5, "near_means_within_angstrom": 0.35}}, "in_the_top_angstrom_of_a_cell_of_the_bare_face": "2 O and 1 Hf", "area_angstrom2": 75.9, "film_principal_strains": [0.0322, -0.0216], "angle_as_laid_between_film_shortest_in_plane_bond_and_face_shortest_repeat_degrees": 0.0, "k_mesh": [5, 2, 1], "electron_barrier_with_HSE06_edges_eV": 2.14, "ceramic_HSE06_gap_on_its_mesh_eV": 6.14, "barrier_range_over_the_middle_atoms_eV": 0.36, "barrier_definition": "The bulk's HSE06 conduction edge, lined up on the electrostatic potential at the slab's middle atoms, less the slab's r²SCAN+rVV10 Fermi level. The range is the span of those atoms' line-ups. That span is between single sites of a thin, relaxed slab, and isn't the mean's error. In 173 test designs the innermost atoms alone moved the mean by at most about 0.25 eV.", "bulk_HSE06_and_r2SCAN_edges_seconds_on_16_CPUs": 103, "crystals": ["HfO₂ is indexed in Pca21, with a = 5.230 Å, b = 5.018 Å, c = 5.045 Å, as DFT relaxed it. It started from the Materials Project's entry mp-685097, which PET-MAD relaxed first.", "RuAl is indexed in Pm-3m, with a = 2.977 Å, as DFT relaxed it. It started from the Crystallography Open Database's entry 1527371, which PET-MAD relaxed first."], "structure_relaxed_by_PET_MAD": {"cell_angstrom": [[0.0, 5.045, 0.0], [-15.054, 0.0, 0.0], [0.0, 0.0, 29.046]], "elements": ["O", "O", "O", "O", "O", "O", "Hf", "Hf", "Hf", "Hf", "Hf", "Hf", "O", "O", "O", "O", "O", "O", "O", "O", "O", "O", "O", "O", "Hf", "Hf", "Hf", "Hf", "Hf", "Hf", "O", "O", "O", "O", "O", "O", "O", "O", "O", "O", "O", "O", "Hf", "Hf", "Hf", "Hf", "Hf", "Hf", "O", "O", "O", "O", "O", "O", "O", "O", "O", "O", "O", "O", "Hf", "Hf", "Hf", "Hf", "Hf", "Hf", "O", "O", "O", "O", "O", "O", "Al", "Al", "Al", "Al", "Al", "Al", "Ru", "Ru", "Ru", "Ru", "Ru", "Ru", "Al", "Al", "Al", "Al", "Al", "Al", "Ru", "Ru", "Ru", "Ru", "Ru", "Ru", "Al", "Al", "Al", "Al", "Al", "Al", "Ru", "Ru", "Ru", "Ru", "Ru", "Ru", "Al", "Al", "Al", "Al", "Al", "Al", "Ru", "Ru", "Ru", "Ru", "Ru", "Ru"], "positions_angstrom": [[-4.989, 1.264, 5.5], [-15.025, 1.264, 5.5], [-10.007, 1.264, 5.5], [-7.564, 3.974, 5.725], [-2.546, 3.974, 5.725], [-12.582, 3.974, 5.725], [-8.83, 2.541, 6.446], [-3.812, 2.541, 6.446], [-13.848, 2.541, 6.446], [-6.225, 0.1, 6.627], [-1.207, 0.1, 6.627], [-11.243, 0.1, 6.627], [-7.291, 1.667, 7.285], [-2.273, 1.667, 7.285], [-12.309, 1.667, 7.285], [-9.915, 3.818, 7.59], [-4.897, 3.818, 7.59], [-14.933, 3.818, 7.59], [-9.905, 1.307, 8.073], [-4.887, 1.307, 8.073], [-14.923, 1.307, 8.073], [-7.247, 4.288, 8.456], [-2.229, 4.288, 8.456], [-12.265, 4.288, 8.456], [-6.222, 2.564, 9.026], [-1.204, 2.564, 9.026], [-11.24, 2.564, 9.026], [-8.882, 0.035, 9.335], [-3.864, 0.035, 9.335], [-13.9, 0.035, 9.335], [-7.889, 1.83, 9.875], [-2.871, 1.83, 9.875], [-12.907, 1.83, 9.875], [-5.222, 3.781, 10.414], [-0.204, 3.781, 10.414], [-10.24, 3.781, 10.414], [-5.222, 1.258, 10.576], [-0.204, 1.258, 10.576], [-10.24, 1.258, 10.576], [-7.895, 4.346, 11.147], [-2.846, 4.306, 11.108], [-12.889, 4.323, 11.123], [-8.879, 2.549, 11.615], [-3.869, 2.54, 11.626], [-13.897, 2.541, 11.614], [-6.211, 0.056, 11.947], [-1.186, -0.0, 11.945], [-11.208, 0.015, 11.942], [-7.226, 1.832, 12.514], [-2.237, 1.715, 12.562], [-12.262, 1.766, 12.55], [-9.888, 3.783, 12.996], [-4.918, 3.803, 12.9], [-14.894, 3.779, 12.982], [-9.916, 1.248, 13.316], [-4.904, 1.26, 13.356], [-14.907, 1.244, 13.356], [-7.189, 4.392, 13.866], [-2.232, 4.174, 13.703], [-12.248, 4.26, 13.751], [-6.269, 2.619, 14.278], [-1.216, 2.519, 14.296], [-11.238, 2.567, 14.256], [-8.885, 0.073, 14.642], [-3.832, -0.051, 14.531], [-13.87, -0.026, 14.571], [-7.917, 1.813, 15.077], [-2.579, 1.4, 15.243], [-12.726, 1.595, 15.226], [-4.709, 3.381, 15.311], [-15.13, 3.743, 15.568], [-10.149, 3.738, 15.611], [-5.11, 1.254, 17.381], [-2.608, 3.077, 17.4], [-7.538, 4.51, 17.411], [-12.611, 1.344, 17.116], [-9.989, 2.811, 17.249], [-15.219, 4.71, 17.266], [-5.081, 3.802, 17.244], [-2.612, 0.563, 17.169], [-7.547, 1.96, 17.096], [-12.652, 3.904, 17.398], [-10.16, 0.324, 17.168], [-15.1, 2.159, 17.2], [-6.345, 2.92, 19.34], [-3.84, 4.664, 19.351], [-8.852, 1.207, 19.29], [-13.894, 2.947, 19.365], [-11.334, 4.622, 19.382], [-16.375, 1.317, 19.318], [-3.84, 2.132, 19.384], [-16.388, 3.85, 19.354], [-6.349, 0.408, 19.398], [-11.351, 2.088, 19.271], [-8.846, 3.721, 19.34], [-13.882, 0.445, 19.31], [-5.092, 1.267, 21.44], [-2.582, 2.949, 21.44], [-7.6, 4.63, 21.44], [-12.618, 1.267, 21.44], [-10.109, 2.949, 21.44], [-15.127, 4.63, 21.44], [-5.091, 3.79, 21.44], [-2.582, 0.426, 21.44], [-7.6, 2.108, 21.44], [-12.618, 3.79, 21.44], [-10.109, 0.426, 21.44], [-15.127, 2.108, 21.44], [-6.346, 2.949, 23.545], [-3.837, 4.63, 23.545], [-8.855, 1.267, 23.545], [-13.873, 2.949, 23.545], [-11.364, 4.63, 23.545], [-16.382, 1.267, 23.545], [-3.837, 2.108, 23.546], [-16.382, 3.79, 23.546], [-6.346, 0.426, 23.546], [-11.364, 2.108, 23.546], [-8.855, 3.79, 23.546], [-13.873, 0.426, 23.546]]}, "structure_relaxed_by_DFT": {"cell_angstrom": [[0.0, 5.045, 0.0], [-15.054, 0.0, 0.0], [0.0, 0.0, 29.046]], "elements": ["O", "O", "O", "O", "O", "O", "Hf", "Hf", "Hf", "Hf", "Hf", "Hf", "O", "O", "O", "O", "O", "O", "O", "O", "O", "O", "O", "O", "Hf", "Hf", "Hf", "Hf", "Hf", "Hf", "O", "O", "O", "O", "O", "O", "O", "O", "O", "O", "O", "O", "Hf", "Hf", "Hf", "Hf", "Hf", "Hf", "O", "O", "O", "O", "O", "O", "O", "O", "O", "O", "O", "O", "Hf", "Hf", "Hf", "Hf", "Hf", "Hf", "O", "O", "O", "O", "O", "O", "Al", "Al", "Al", "Al", "Al", "Al", "Ru", "Ru", "Ru", "Ru", "Ru", "Ru", "Al", "Al", "Al", "Al", "Al", "Al", "Ru", "Ru", "Ru", "Ru", "Ru", "Ru", "Al", "Al", "Al", "Al", "Al", "Al", "Ru", "Ru", "Ru", "Ru", "Ru", "Ru", "Al", "Al", "Al", "Al", "Al", "Al", "Ru", "Ru", "Ru", "Ru", "Ru", "Ru"], "positions_angstrom": [[-4.989, 1.264, 5.5], [-15.025, 1.264, 5.5], [-10.007, 1.264, 5.5], [-7.564, 3.974, 5.725], [-2.546, 3.974, 5.725], [-12.582, 3.974, 5.725], [-8.83, 2.541, 6.446], [-3.812, 2.541, 6.446], [-13.848, 2.541, 6.446], [-6.225, 0.1, 6.627], [-1.207, 0.1, 6.627], [-11.243, 0.1, 6.627], [-7.291, 1.667, 7.285], [-2.273, 1.667, 7.285], [-12.309, 1.667, 7.285], [-9.915, 3.818, 7.59], [-4.897, 3.818, 7.59], [-14.933, 3.818, 7.59], [-9.905, 1.307, 8.073], [-4.887, 1.307, 8.073], [-14.923, 1.307, 8.073], [-7.247, 4.288, 8.456], [-2.229, 4.288, 8.456], [-12.265, 4.288, 8.456], [-6.222, 2.564, 9.026], [-1.204, 2.564, 9.026], [-11.24, 2.564, 9.026], [-8.882, 0.035, 9.335], [-3.864, 0.035, 9.335], [-13.9, 0.035, 9.335], [-7.889, 1.83, 9.875], [-2.871, 1.83, 9.875], [-12.907, 1.83, 9.875], [-5.222, 3.781, 10.414], [-0.204, 3.781, 10.414], [-10.24, 3.781, 10.414], [-5.222, 1.258, 10.576], [-0.204, 1.258, 10.576], [-10.24, 1.258, 10.576], [-7.901, 4.367, 11.123], [-2.85, 4.322, 11.093], [-12.901, 4.344, 11.107], [-8.883, 2.546, 11.632], [-3.865, 2.535, 11.658], [-13.909, 2.537, 11.644], [-6.218, 0.065, 11.962], [-1.184, -0.006, 11.98], [-11.219, 0.028, 11.955], [-7.202, 1.873, 12.474], [-2.209, 1.733, 12.53], [-12.224, 1.817, 12.501], [-9.851, 3.816, 12.979], [-4.909, 3.821, 12.882], [-14.865, 3.785, 12.98], [-9.89, 1.266, 13.259], [-4.9, 1.279, 13.329], [-14.892, 1.244, 13.343], [-7.163, 4.438, 13.851], [-2.215, 4.181, 13.695], [-12.203, 4.316, 13.75], [-6.271, 2.641, 14.278], [-1.185, 2.514, 14.331], [-11.178, 2.597, 14.235], [-8.882, 0.106, 14.622], [-3.827, -0.052, 14.506], [-13.826, 0.015, 14.602], [-7.985, 1.892, 14.991], [-2.667, 1.469, 15.156], [-12.729, 1.718, 15.142], [-4.683, 3.365, 15.275], [-15.134, 3.786, 15.532], [-10.164, 3.778, 15.599], [-5.13, 1.314, 17.368], [-2.606, 3.175, 17.387], [-7.564, 4.548, 17.385], [-12.609, 1.56, 16.997], [-9.969, 2.823, 17.208], [-15.344, 4.782, 17.156], [-5.109, 3.876, 17.185], [-2.632, 0.643, 17.102], [-7.54, 1.99, 17.022], [-12.73, 4.136, 17.478], [-10.214, 0.367, 17.116], [-15.104, 2.226, 17.152], [-6.35, 2.972, 19.294], [-3.855, 4.728, 19.3], [-8.867, 1.235, 19.245], [-13.925, 2.902, 19.377], [-11.257, 4.661, 19.405], [-16.393, 1.389, 19.275], [-3.846, 2.196, 19.345], [-16.388, 3.923, 19.335], [-6.37, 0.457, 19.355], [-11.376, 2.145, 19.201], [-8.848, 3.747, 19.306], [-13.879, 0.406, 19.198], [-5.104, 1.318, 21.395], [-2.595, 3.0, 21.395], [-7.613, 4.681, 21.395], [-12.631, 1.318, 21.395], [-10.122, 3.0, 21.395], [-15.14, 4.681, 21.395], [-5.104, 3.84, 21.395], [-2.595, 0.477, 21.395], [-7.613, 2.159, 21.395], [-12.631, 3.84, 21.395], [-10.122, 0.477, 21.395], [-15.14, 2.159, 21.395], [-6.358, 3.0, 23.5], [-3.85, 4.681, 23.5], [-8.867, 1.318, 23.5], [-13.885, 3.0, 23.5], [-11.376, 4.681, 23.5], [-16.394, 1.318, 23.5], [-3.849, 2.159, 23.5], [-16.394, 3.84, 23.5], [-6.358, 0.477, 23.5], [-11.376, 2.159, 23.5], [-8.867, 3.84, 23.5], [-13.885, 0.477, 23.5]]}, "run_times": ["search of a film's placings with PET-MAD (120 atoms): 77 s on 16 vCPUs (AMD EPYC).", "r²SCAN+rVV10 relaxation of a slab, 5 runs (48 to 120 atoms): 71 to 671 s each on 16 vCPUs (AMD EPYC, Intel Xeon).", "r²SCAN+rVV10 levels of a slab (120 atoms): 175 s on 16 vCPUs (Intel Xeon)."]}